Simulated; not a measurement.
{"material": "amorphous Al₅₄Hf₄₆ oxide", "family": "amorphous high-κ oxides", "design": {"base": "Al", "second": "Hf", "second_percent": 46, "third": null, "third_percent": 0, "fourth": null, "fourth_percent": 0, "nitrogen": 0}, "nominal_atomic_percent": {"Al": 19.78, "Hf": 16.85, "O": 63.37}, "method": "One cell of this glass, which learned potentials quenched from the melt and DFT then relaxed. One cell's values scatter about the glass's. Springs kept the hot anions from pairing. So fast a quench leaves more disorder than a real glass has, and the composition may really crystallise or unmix. VASP then calculated the cells in r²SCAN+rVV10 at one k-point, without spin. A cell counts as relaxed if no force is over 0.15 eV/Å. A learned potential proposes how the ions follow a strain or a field, and directions in which it slides are pinned. That can leave one cell's modulus a fifth too high. The moduli are Voigt's averages, an upper bound. Neighbours are counted within 1.32 times the cation's usual distance to its three nearest anions, and their means are over the cations. The mean bond length averages each kind of bond's median. The formation energy is from the elements' crystals and molecules, whose runs had their own cutoff and k-meshes, with no correction. The electrons' responses are plain r²SCAN's. The spectrum is of independent electrons on a finer mesh, with the empty bands raised by HSE06's shift. Tauc's line is fitted where α is 30,000 to 200,000 per cm, and no gap is given where it ends well below the cells' lowest transitions. The index is at 633 nm, from ε∞ in a finite field, with that spectrum's dispersion.", "check_against_measurements": {"summary": "Against measurements on dense films and bulk glasses of oxides and oxynitrides, this method's mean error, and its root-mean-square error in a change, were: density 1% low and 5% (45 cases); Young's modulus 18% low and 21% (29 cases); index 1% high and 3% (34 cases); dielectric constant κ 3% low and 37% (76 cases); Tauc gap 13% low and 23% (31 cases, and 1 with no value). Over amorphous materials of all sorts, they were 1% high and 2% for 50 bond lengths, and 1% high and 13% for 53 coordination numbers. No formation energy or thermal conductivity was compared.", "properties": {"density": {"bar": "met", "least_change_taken_as_resolved": "12%"}, "Young's modulus": {"bar": "missed, with an error in a change of 21% (23% among films), against a bar of 11% and 64% for predicting no change", "least_change_taken_as_resolved": "26%"}, "refractive index": {"bar": "missed, with an error in a change of 4.1% among films, against a bar of 3.5% and 19% for predicting no change", "least_change_taken_as_resolved": "7%"}, "dielectric constant κ": {"bar": "missed, with an error in a change of 37% (45% among films), against a bar of 15% and 90% for predicting no change", "least_change_taken_as_resolved": "57%"}, "Tauc gap": {"bar": "missed, with an error in a change of 23%, against a bar of 9% and 39% for predicting no change", "least_change_taken_as_resolved": "26%"}, "mean bond length": {"bar": "missed, with an error in a change of 2.7% among films, against a bar of 2% and 22% for predicting no change", "least_change_taken_as_resolved": "4%"}, "mean coordination number": {"bar": "missed, with an error in a change of 13% (15% among films), against a bar of 10% and 69% for predicting no change", "least_change_taken_as_resolved": "17%"}}}, "atoms_in_the_cell": {"Al": 20, "Hf": 17, "O": 64}, "density_g_per_cm3": 6.64, "youngs_modulus_gpa": 154.721, "mean_coordination": 5.351, "mean_bond_length_angstrom": 1.964, "formation_energy_ev_per_atom": -3.46, "static_dielectric_constant": 15.31, "refractive_index": 1.906, "tauc_gap_ev": 5.665, "bulk_modulus_gpa": 136.83, "shear_modulus_gpa": 58.985, "electronic_dielectric_constant": 3.55, "hse06_gap_between_levels_at_gamma_ev": 5.72, "failures": [], "structure_from_the_learned_potential": {"cubic_cell_side_angstrom": 10.485, "positions_angstrom": {"Al": [[9.343, 6.195, 2.222], [5.691, 2.189, 0.804], [10.077, 4.501, 8.712], [8.752, 8.755, 2.471], [2.68, 8.509, 7.216], [7.897, 9.975, 4.87], [0.922, 10.117, 9.052], [3.663, 3.989, 6.804], [5.505, 9.604, 2.419], [6.789, 4.628, 2.599], [6.884, 8.868, 7.773], [1.052, 8.581, 1.128], [6.594, 7.551, 0.219], [9.552, 3.596, 3.348], [1.418, 2.45, 7.991], [1.868, 2.1, 4.791], [7.508, 4.67, 10.4], [4.341, 8.876, 10.019], [1.525, 4.079, 1.776], [7.774, 0.9, 2.578]], "Hf": [[9.551, 2.038, 6.211], [8.794, 6.149, 5.323], [5.994, 5.481, 7.773], [10.197, 7.433, 8.105], [2.327, 5.816, 9.193], [1.943, 5.918, 4.982], [9.65, 2.046, 0.402], [0.258, 9.48, 5.386], [5.361, 7.549, 5.473], [5.907, 2.229, 5.356], [2.978, 9.172, 3.894], [6.901, 2.02, 8.32], [2.654, 1.118, 1.394], [3.706, 6.554, 1.63], [3.98, 3.677, 3.363], [3.948, 0.942, 8.539], [8.136, 9.989, 10.051]], "O": [[4.857, 8.325, 3.649], [6.889, 9.01, 5.939], [1.897, 6.913, 7.405], [2.102, 2.722, 3.015], [9.443, 9.627, 3.905], [8.597, 7.164, 3.562], [8.816, 2.403, 2.246], [6.225, 0.729, 1.665], [6.832, 6.071, 5.909], [2.456, 8.023, 2.146], [0.281, 6.068, 9.497], [8.218, 4.63, 3.806], [8.49, 8.34, 8.628], [3.59, 9.366, 8.429], [0.943, 8.548, 9.833], [5.142, 5.447, 2.509], [9.926, 0.356, 9.591], [10.434, 4.739, 2.269], [1.486, 7.943, 4.68], [9.705, 7.813, 6.119], [4.152, 2.67, 1.593], [7.652, 2.604, 6.504], [5.181, 8.207, 1.186], [1.105, 2.614, 0.756], [3.989, 5.149, 8.155], [1.131, 1.683, 6.419], [3.195, 2.55, 7.659], [9.185, 0.121, 6.138], [1.038, 9.362, 7.39], [8.916, 0.065, 1.462], [3.894, 0.009, 2.675], [3.943, 6.139, 5.486], [7.919, 8.396, 0.879], [7.749, 1.603, 10.15], [9.988, 2.722, 8.079], [7.403, 1.152, 4.352], [5.39, 1.142, 7.088], [9.208, 3.968, 10.225], [6.623, 3.637, 1.071], [7.834, 5.726, 1.42], [5.382, 3.86, 6.496], [3.851, 0.07, 0.075], [3.686, 8.877, 5.828], [9.311, 5.629, 7.488], [7.415, 0.07, 8.189], [7.074, 4.034, 8.733], [1.895, 1.078, 9.083], [0.079, 5.298, 4.984], [5.954, 3.396, 3.692], [6.489, 6.104, 9.768], [6.127, 8.945, 9.556], [1.244, 10.287, 1.448], [2.483, 3.954, 5.454], [1.729, 0.193, 4.471], [10.397, 2.591, 4.487], [5.625, 7.527, 7.543], [1.4, 4.161, 8.444], [2.531, 5.109, 0.658], [2.562, 5.319, 3.103], [5.25, 2.048, 9.574], [10.192, 7.713, 1.789], [7.162, 9.503, 3.175], [3.536, 7.243, 10.128], [3.946, 2.099, 4.73]]}}, "structure_relaxed_by_dft": {"cubic_cell_side_angstrom": 10.476, "positions_angstrom": {"Al": [[9.34, 6.2, 2.212], [5.681, 2.187, 0.797], [10.066, 4.496, 8.711], [8.741, 8.754, 2.465], [2.675, 8.495, 7.206], [7.896, 9.958, 4.865], [0.927, 10.105, 9.043], [3.659, 3.999, 6.793], [5.501, 9.6, 2.41], [6.788, 4.619, 2.59], [6.872, 8.855, 7.762], [1.053, 8.581, 1.124], [6.588, 7.542, 0.22], [9.544, 3.598, 3.35], [1.421, 2.447, 7.994], [1.873, 2.108, 4.798], [7.506, 4.664, 10.39], [4.338, 8.87, 10.006], [1.522, 4.087, 1.78], [7.774, 0.905, 2.576]], "Hf": [[9.548, 2.036, 6.209], [8.785, 6.141, 5.319], [5.981, 5.473, 7.769], [10.187, 7.427, 8.098], [2.322, 5.811, 9.198], [1.937, 5.914, 4.993], [9.645, 2.026, 0.398], [0.261, 9.478, 5.38], [5.356, 7.527, 5.461], [5.907, 2.227, 5.348], [2.979, 9.172, 3.89], [6.89, 2.021, 8.313], [2.65, 1.13, 1.381], [3.707, 6.562, 1.642], [3.982, 3.681, 3.358], [3.947, 0.939, 8.517], [8.111, 9.981, 10.04]], "O": [[4.848, 8.302, 3.634], [6.887, 8.984, 5.928], [1.883, 6.906, 7.4], [2.1, 2.736, 3.016], [9.44, 9.621, 3.895], [8.586, 7.161, 3.557], [8.809, 2.409, 2.243], [6.227, 0.727, 1.652], [6.824, 6.062, 5.905], [2.45, 8.03, 2.141], [0.27, 6.06, 9.494], [8.203, 4.624, 3.813], [8.475, 8.325, 8.616], [3.58, 9.355, 8.418], [0.954, 8.53, 9.815], [5.144, 5.444, 2.522], [9.915, 0.332, 9.58], [10.425, 4.748, 2.276], [1.496, 7.937, 4.681], [9.7, 7.807, 6.106], [4.145, 2.67, 1.582], [7.649, 2.602, 6.497], [5.177, 8.206, 1.184], [1.109, 2.624, 0.756], [3.977, 5.143, 8.161], [1.128, 1.669, 6.423], [3.196, 2.554, 7.651], [9.177, 0.118, 6.131], [1.038, 9.353, 7.383], [8.913, 0.073, 1.454], [3.899, 0.018, 2.672], [3.946, 6.094, 5.514], [7.908, 8.39, 0.881], [7.746, 1.611, 10.137], [9.978, 2.705, 8.091], [7.409, 1.149, 4.349], [5.381, 1.139, 7.069], [9.2, 3.964, 10.221], [6.608, 3.635, 1.062], [7.832, 5.714, 1.421], [5.382, 3.85, 6.495], [3.852, 0.068, 0.073], [3.689, 8.851, 5.822], [9.304, 5.618, 7.473], [7.401, 0.067, 8.176], [7.066, 4.029, 8.727], [1.897, 1.078, 9.09], [0.077, 5.281, 4.975], [5.954, 3.378, 3.675], [6.494, 6.1, 9.756], [6.119, 8.933, 9.542], [1.236, 10.287, 1.444], [2.46, 3.945, 5.46], [1.734, 0.202, 4.463], [10.388, 2.584, 4.482], [5.607, 7.518, 7.535], [1.396, 4.159, 8.44], [2.526, 5.112, 0.667], [2.569, 5.337, 3.11], [5.238, 2.043, 9.563], [10.183, 7.716, 1.783], [7.152, 9.503, 3.171], [3.537, 7.239, 10.124], [3.937, 2.104, 4.727]]}}, "run_times": ["melt and quench on the learned potential PET-MAD-S 1.6 (with VASP's single points, to correct its pressure), 6 runs (101 atoms): 4,055 to 6,193 s each on 4 vCPUs (AMD EPYC, Intel Xeon).", "r²SCAN+rVV10 relaxation in VASP, 6 runs (101 atoms): 301 to 980 s each on 16 vCPUs (AMD EPYC).", "r²SCAN response to a field in VASP, 4 runs (101 atoms): 1,013 to 2,770 s each on 16 vCPUs (AMD EPYC, Intel Xeon).", "r²SCAN+rVV10 force constants in VASP, 4 runs (101 atoms): 649 to 679 s each on 16 vCPUs (AMD EPYC).", "r²SCAN+rVV10 elastic constants in VASP, 6 runs (101 atoms): 771 to 1,378 s each on 16 vCPUs (AMD EPYC).", "HSE06 levels in VASP, 4 runs (101 atoms): 131 to 300 s each on 16 vCPUs (AMD EPYC).", "r²SCAN optical spectrum in VASP, 4 runs (101 atoms): 551 to 977 s each on 16 vCPUs (AMD EPYC)."]}